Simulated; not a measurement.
{"what": "Decomposition of CH3NHCCH in the gas", "formula": "C3H5N", "about": "The first step by which one uncharged molecule falls into two, in the gas, which competes with atomic layer deposition. Routes of several steps, chains of radicals, reactions between molecules and those on surfaces weren't searched, and any of them can be far faster. The molecule is a precursor, a co-reactant or a possible by-product of a cycle that deposits a conductor, and may never have been made. Formulas show which atoms are joined, and no multiple bonds.", "method": {"program": "The DFT code, in Gaussian basis sets, with all electrons and scalar relativity (X2C), but for the values that are marked as in plane waves.", "search": "The learned potential OrbMol-v2 searched each species' shapes, conformers and spins. It also ranked the breaking of every bond outside a ring, and the usual eliminations, in which an atom or group moves through a ring of up to six to another that then leaves. It sought the saddles of up to six with low products. DFT followed the loss of each ligand from a metal, and what the potential found likeliest of the rest. Retro-ene steps, those that break two bonds of a ring, and most within one alkyl group weren't searched.", "structures": "The lowest few forms of each low spin, and the saddles, were relaxed in PBE0-D3(BJ), which also gave the harmonic vibrations. That used x2c-TZVPPall on C and H, and the energies' basis on other atoms.", "energies": "Single points on those structures, each with a search for lower electronic states, in x2c-TZVPPall (quadruple zeta from K on) with added diffuse functions, and with no counterpoise correction. Open shells are unrestricted, and so is a singlet where that lowers it. Each species has the spin that is lowest in ωB97M-V, which is the main method, and a saddle has the molecule's. ωB97M(2) is a double hybrid, which can fail badly for a partly filled d shell.", "CCSD(T)": "On restricted Hartree–Fock orbitals, in x2c-TZVPPall, plus MP2's change on going to x2c-QZVPPall with added diffuse functions. Hf to Hg instead have cc-pwCVTZ-PP and cc-pwCVQZ-PP, with core potentials. The valence is correlated, with any shells just under it. It isn't extrapolated to a complete basis.", "plane_waves": "Four functionals that are used on metals' surfaces are shown for comparison, and enter no rate. They are PAW single points on the same structures and spins, with 10 Å or more between periodic images, and cutoffs centred on 510 or 570 eV. RPBE has no dispersion, and optB88-vdW is close kin to rev-vdW-DF2, so their agreement shows little.", "thermal_terms": "An ideal gas of rigid rotors with unscaled harmonic vibrations, in one conformer. The entropy of modes under about 100 cm⁻¹ is damped by Grimme's formula. All the methods share these terms, and the spin–orbit shift.", "charges_and_bond_orders": "Intrinsic charges come from the DFT code's own form of intrinsic atomic orbitals, and bond orders are Wiberg–Mayer indices in similar orbitals.", "rates": "A channel with a saddle has transition-state theory's rate, with no tunnelling. One without is a rough ceiling, as no path was calculated: the equilibrium constant, times the rate at which its products would rejoin at every collision of hard spheres 5 Å across. That ceiling and kT/h cap every channel. A barrier to rejoining, a change of spin or the need to line up can make the real rate lower by powers of ten. Each is then slowed to 100 Pa of N2 by Lindemann and Hinshelwood's formula, with strong collisions and harmonic states. They're forward rates alone, and an error of 10 kJ/mol changes one 8-fold at 300 °C. The shared entropies' error can be tenfold too, and isn't in the spread."}, "check_against_measurements": "On 36 measured main-group bond enthalpies (nearly all to H, halogens or alkyls, and none of them to Ga or In), ωB97M-V is off by a mean of 10 kJ/mol (3.1%), and passes the marks that were set beforehand. Against 5 measured rates of silanes' and aluminium alkyls' eliminations at high pressure, the rates were off by a mean factor of 18.1 in ωB97M-V, 19.8 in PBE0-D3(BJ) and 86.0 in r²SCAN-D4. As free-energy barriers, in ωB97M-V, 8 differences between them of over 0.2 eV (0.68 on average) were 29% off, and 100% had the right sign. So ωB97M-V missed our pass mark (tenfold, with differences under 50% off and 85% right in sign). No transition metal's rate was checked, nor the slowing at low pressure.", "searched": {"starts_of_the_molecule": 32, "channels_ranked_by_the_learned_potential": 8, "saddles_sought": 1, "saddles_that_it_found": 1}, "doubts": ["A molecule with a ring or a multiple bond often falls apart fastest by a shift of hydrogen, a retro-ene step or its ring's opening, which the total lacks."], "channels": [{"reaction": "CH3NHCCH → CHCNH + CH3", "how": "a covalent bond breaks", "products_less_the_molecule": {"enthalpy_at_298_K_kJ_per_mol": {"ωB97M-V": 281.0, "PBE0-D3(BJ)": 268.5, "r²SCAN-D4": 233.9, "ωB97M(2)": 289.9, "CCSD(T)": 279.8}, "agreement": "They agree on its sign, and span 56 kJ/mol, or 20% of ωB97M-V's.", "the_same_in_plane_waves": {"rev-vdW-DF2": 264.6, "r²SCAN+rVV10": 236.1, "optB88-vdW": 255.4, "RPBE": 230.2}, "PBE0-D3(BJ)_entropy_at_298_K_and_1_bar_J_per_mol_K": 153}, "ceiling_on_the_forward_rate_at_300_°C": {"log10_per_s_in_100_Pa_of_N2": {"ωB97M-V": -8.0, "PBE0-D3(BJ)": -7.1, "r²SCAN-D4": -4.6, "ωB97M(2)": -8.7, "CCSD(T)": -8.0}, "in_ωB97M-V": {"at_high_pressure": {"log10_per_s": -7.4, "Arrhenius_energy_kJ_per_mol": 282, "log10_of_the_prefactor_per_s": 18.3}, "log10_of_the_share_of_10_Pa_of_this_reactant_that_this_step_alone_would_split_at_equilibrium": -6.7}}}, {"reaction": "CH3NHCCH → CH3NCCH + H", "how": "a covalent bond breaks", "products_less_the_molecule": {"enthalpy_at_298_K_kJ_per_mol": {"ωB97M-V": 348.5, "PBE0-D3(BJ)": 329.2, "r²SCAN-D4": 314.0, "ωB97M(2)": 353.9, "CCSD(T)": 350.7}, "agreement": "They agree on its sign, and span 40 kJ/mol, or 11% of ωB97M-V's.", "the_same_in_plane_waves": {"rev-vdW-DF2": 329.7, "r²SCAN+rVV10": 314.2, "optB88-vdW": 324.3, "RPBE": 305.0}, "PBE0-D3(BJ)_entropy_at_298_K_and_1_bar_J_per_mol_K": 116}, "ceiling_on_the_forward_rate_at_300_°C": {"log10_per_s_in_100_Pa_of_N2": {"ωB97M-V": -15.1, "PBE0-D3(BJ)": -13.3, "r²SCAN-D4": -12.0, "ωB97M(2)": -15.6, "CCSD(T)": -15.3}, "in_ωB97M-V": {"at_high_pressure": {"log10_per_s": -15.1, "Arrhenius_energy_kJ_per_mol": 349, "log10_of_the_prefactor_per_s": 16.7}, "log10_of_the_share_of_10_Pa_of_this_reactant_that_this_step_alone_would_split_at_equilibrium": -10.8}}}], "these_channels_together": {"conditions": "10 Pa of the vapour in 100 Pa of N2. In ωB97M-V at 300 °C the fastest is CH3NHCCH → CHCNH + CH3, which has only a ceiling. It's for single molecules, with no oligomer counted.", "fastest_of_them_at_300_°C": "the same in every method", "log10_of_the_ceiling_on_the_forward_rate_per_s": {"100 °C": {"ωB97M-V": -21.3, "PBE0-D3(BJ)": -19.6, "r²SCAN-D4": -15.2, "ωB97M(2)": -22.5, "CCSD(T)": -21.1}, "200 °C": {"ωB97M-V": -13.2, "PBE0-D3(BJ)": -11.9, "r²SCAN-D4": -8.7, "ωB97M(2)": -14.1, "CCSD(T)": -13.0}, "300 °C": {"ωB97M-V": -8.0, "PBE0-D3(BJ)": -7.1, "r²SCAN-D4": -4.6, "ωB97M(2)": -8.7, "CCSD(T)": -8.0}, "400 °C": {"ωB97M-V": -4.6, "PBE0-D3(BJ)": -3.9, "r²SCAN-D4": -1.9, "ωB97M(2)": -5.1, "CCSD(T)": -4.5}}, "spread_across_methods_in_powers_of_ten": {"100 °C": 7.3, "200 °C": 5.4, "300 °C": 4.1, "400 °C": 3.2}, "°C_at_which_the_ceiling_on_the_forward_rate_reaches_0.01_per_s": {"ωB97M-V": 510, "PBE0-D3(BJ)": 480, "r²SCAN-D4": 395, "ωB97M(2)": 530, "CCSD(T)": 505}, "°C_at_which_CH3NHCCH → CHCNH + CH3_alone_would_split_1%_of_10_Pa_of_its_reactant_at_equilibrium": {"ωB97M-V": 630, "PBE0-D3(BJ)": 590, "r²SCAN-D4": 480, "ωB97M(2)": 660, "CCSD(T)": 625}}, "species": [{"species": "CH3NHCCH", "spin_in_ωB97M-V": "singlet", "in_PBE0-D3(BJ)": {"bond_lengths_Å": {"C–H": [1.06, 1.09], "C–C": [1.2], "C–N": [1.34, 1.45], "N–H": [1.01]}, "dipole_moment_D": 1.85, "highest_filled_level_eV": -6.25, "orbital_gap_eV": 5.99, "zero_point_energy_kJ_per_mol": 192.2, "entropy_at_298_K_J_per_mol_K": 296, "atoms_Å": "C 0.000 0.000 0.000; H 0.253 0.236 1.004; C -0.274 -0.283 -1.137; N -0.612 -0.636 -2.382; H 0.093 -0.439 -3.074; C -1.976 -0.388 -2.818; H -2.115 -0.824 -3.806; H -2.224 0.678 -2.858; H -2.663 -0.877 -2.128"}}, {"species": "CH3", "spin_in_ωB97M-V": "doublet", "in_PBE0-D3(BJ)": {"bond_lengths_Å": {"C–H": [1.08]}, "atoms_Å": "C 0.000 0.000 0.000; H 0.208 0.568 0.894; H -0.318 -1.029 0.076; H 0.110 0.460 -0.970"}}, {"species": "CHCNH", "spin_in_ωB97M-V": "doublet", "in_PBE0-D3(BJ)": {"bond_lengths_Å": {"C–H": [1.06], "C–C": [1.24], "C–N": [1.26], "N–H": [1.02]}, "atoms_Å": "C 0.000 0.000 0.000; H 1.004 -0.227 0.263; C -1.169 0.288 -0.291; N -2.362 0.474 -0.657; H -2.772 1.324 -0.275"}}, {"species": "CH3NCCH", "spin_in_ωB97M-V": "doublet", "in_PBE0-D3(BJ)": {"bond_lengths_Å": {"C–H": [1.06, 1.09], "C–C": [1.24], "C–N": [1.26, 1.44]}, "atoms_Å": "C 0.000 0.000 0.000; H 0.996 0.335 0.159; C -1.169 -0.366 -0.164; N -2.383 -0.687 -0.277; C -2.767 -1.731 -1.195; H -3.485 -1.319 -1.909; H -3.293 -2.508 -0.636; H -1.927 -2.175 -1.736"}}, {"species": "H", "spin_in_ωB97M-V": "doublet"}], "relaxed_again_in_plane_waves": {"method": "From the same search, relaxed in rev-vdW-DF2 with the spin held, and with vibrations by finite differences. Its entropy is harmonic, at 1 bar, with softer modes raised to 50 cm⁻¹.", "species": [{"species": "CH3NHCCH", "in_rev-vdW-DF2": {"spin": "singlet", "entropy_at_298_K_J_per_mol_K": 295, "wavenumbers_cm⁻¹_(imaginary_as_negative)": "162 198 316 398 492 603 648 912 1102 1131 1166 1407 1414 1439 1468 2164 2914 3001 3042 3399 3452"}}]}, "run_times": ["search over shapes, conformers and spins, with the learned potential OrbMol-v2, 4 runs (4 to 9 atoms): 16 to 26 s each on 4 vCPUs (AMD EPYC).", "rev-vdW-DF2 relaxations and vibrations in plane waves, in the DFT code (9 atoms): 410 s on 8 vCPUs (AMD EPYC).", "single points in four functionals in plane waves, in the DFT code, 6 runs (1 to 9 atoms): 67 to 139 s each on 8 vCPUs (AMD EPYC).", "PBE0-D3(BJ) relaxations and vibrations, in the DFT code, 5 runs (1 to 9 atoms): 3 to 151 s each on 4 vCPUs (AMD EPYC).", "single points in four functionals, with PBE0's charges and bond orders, in the DFT code, 5 runs (1 to 9 atoms): 4 to 69 s each on 4 vCPUs (AMD EPYC).", "survey of the ways to fall apart, with the learned potential OrbMol-v2 (9 atoms): 24 s on 4 vCPUs (AMD EPYC).", "CCSD(T) in a triple-zeta basis, and MP2 in a quadruple-zeta one, in the DFT code, 2 runs (8 to 9 atoms): 15 to 46 s each on 8 vCPUs (AMD EPYC).", "CCSD(T) in a triple-zeta basis, and MP2 in a quadruple-zeta one, in the DFT code, 3 runs (1 to 5 atoms): 2 to 24 s each on 4 vCPUs (AMD EPYC).", "search for a saddle point, with the learned potential OrbMol-v2 (9 atoms): 90 s on 4 vCPUs (AMD EPYC)."]}